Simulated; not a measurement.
{"formula": "Pd3Cu2Au3", "space_group": "Pmmm", "property": "Mössbauer parameters", "of": {"nucleus": "197Au"}, "method": {"name": "r²SCAN", "program": "dft", "known_error": "Those of linear gold(I) were 11 to 38% too small, and those of square-planar gold(III) up to 1.9 mm/s off, most of all where the measured one is near zero."}, "notes": ["Spin–orbit coupling is left out, which can move the gradients at and beside Au. In our tests it moved some heavy elements' by next to nothing, and Bi's in Bi₂Se₃ by over half."], "structure": {"cell": {"a": 3.922, "b": 3.941, "c": 7.827}, "sites": [["Pd", "1a", 0, 0, 0], ["Pd", "1c", 0, 0, 0.5], ["Pd", "1f", 0.5, 0.5, 0], ["Cu", "2r", 0, 0.5, 0.2446], ["Au", "1h", 0.5, 0.5, 0.5], ["Au", "2s", 0.5, 0, 0.2463]], "relaxed_in": "r²SCAN", "starting_structure": "a calculated one from the Alexandria database"}, "values": {"sites": {"Au1": {"isomer_shift_mm_per_s": null, "quadrupole_splitting_mm_per_s": -0.91, "Vzz_1e21_V_per_m2": -8.33, "asymmetry": 0.41, "Vzz_axis": "along b"}, "Au2": {"isomer_shift_mm_per_s": null, "quadrupole_splitting_mm_per_s": -0.84, "Vzz_1e21_V_per_m2": -7.82, "asymmetry": 0.31, "Vzz_axis": "along c"}}}, "ground_state": {"method": "r²SCAN", "program": "dft", "energy_above_hull_meV_per_atom": 35, "magnetic_order": "none"}, "notes_on_the_results": {"notes": ["The parameters are for atoms at rest. Velocities are for the γ ray of 77.3 keV. The splitting has the sign of eQVzz, for the ground level's tabulated quadrupole moment Q of +547 mb (Stone, IAEA, INDC(NDS)-0833, 2021). A site's number counts its element's sites in the structure's order.", "At Au1 the isomer shift comes out as +0.80 mm/s.", "At Au2 the isomer shift comes out as +1.29 mm/s.", "By Löwdin's projections in the DFT code, Au1's d orbitals hold 9.75 electrons, and dxy + dx²−y² − (dxz + dyz)/2 − dz² is 0.00, with z along the axis of Vzz; Au2's d orbitals hold 9.74 electrons, and dxy + dx²−y² − (dxz + dyz)/2 − dz² is 0.00, with z along the axis of Vzz. These counts move charge from anions to cations, so they compare only between sites with like neighbours, and to about 0.03 electron. A positive imbalance makes Vzz more positive, but uneven p orbitals, which aren't counted, often outweigh it.", "The isomer shift is against a source in Pt, from the density at the nucleus by a straight line that is fitted to the measured shifts of 12 sites. It misses those by nearly a fifth of their range, so the shift isn't given as a value.", "The remaining notes are on the crystal's structure and ground state.", "The crystal lies 35 meV per atom above another structure of this formula, one from OQMD in space group Immm."]}, "run_times": {"this_property": ["r²SCAN single point with electric field gradients (8 atoms, 3,150 k-points): 3.2 min on 4 vCPUs (Intel Xeon).", "r²SCAN single point with electric field gradients on a coarser k-mesh as a check (8 atoms, 1,408 k-points): 1.8 min on 4 vCPUs (Intel Xeon).", "r²SCAN single point (8 atoms, 800 k-points): 78 s on 4 vCPUs (Intel Xeon).", "Together these used 25 vCPU-minutes."]}}